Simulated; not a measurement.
{"formula": "NaBS2", "space_group": "R-3c", "property": "point defect", "of": {"defect": "F on S's site", "site": ["S", "18e", 0.2354, 0, 0.25]}, "method": {"name": "HSE06 supercell at one k-point, with the atoms held where r²SCAN left them after a search in PBEsol, and corrected for its size", "program": "VASP 6.6.1, with our DFT code for the band gap and the permittivities, and pydefect 0.10.1 for the correction"}, "notes": ["Charges from +1 to −1 were calculated, in a supercell of 48 atoms whose images lie 10.0 Å apart. There, at one mean-value k-point, away from Γ, VASP relaxed twelve defect structures with PBEsol, and then, with r²SCAN, the best at each charge that the defect held. A relaxation stops, often at its first step in the second functional, once it is predicted to gain under 4 meV more in the first or 8 meV in the second, and that gain is counted. One that runs out of steps may have up to 50 meV left. The size correction (after Kumagai and Oba) uses a static permittivity of 7.4 to 9.5 by axis. Of two sites it is on the one that is lowest at a charge of +1, by 1.44 eV in PBEsol. Its other charges were started only there, and on another site its levels may differ.", "Only the nearest neighbours are listed, so longer bonds may be left out.", "The remaining notes are on the crystal's structure and ground state.", "The gap in r²SCAN is typically 20 to 30% too narrow, by our tests."], "caution": "Some of these results are doubtful; see the notes after them.", "values": {"host_band_gap_eV": 3.5, "stable_charges": null, "transition_levels": [{"charges": "+1/0", "above_valence_band_eV": null, "below_conduction_band_eV": null}, {"charges": "0/-1", "above_valence_band_eV": null, "below_conduction_band_eV": null}]}, "structure": {"cell": {"a": 15.09, "c": 7.475}, "sites": [["Na", "18e", 0.4624, 0, 0.25], ["B", "18e", 0.1182, 0, 0.25], ["S", "18e", 0.2354, 0, 0.25], ["S", "18e", 0.8764, 0, 0.25]], "relaxed_in": "r²SCAN", "starting_structure": "a measured one from the Crystallography Open Database"}, "ground_state": {"method": "r²SCAN", "program": "our DFT code", "energy_above_hull_meV_per_atom": 3, "magnetic_order": "none"}, "notes_on_the_results": {"notes": ["VASP then ran HSE06 on three of the defect's structures and on the perfect cell, with the atoms held. Those are the states that were stable in r²SCAN or might become so, and the hybrid hasn't tested any other charge. The valence-band top is the perfect cell's highest level, moved by r²SCAN's step from its k-point to the true top, and the gap of 3.5 eV is HSE06's by our DFT code.", "As the Fermi level rises through the gap, the defect's charge seems to go from +1 to 0, then −1. (+1/0) isn't settled: at a charge of 0, the study in r²SCAN, with self-interaction taken out, traps its electron, and the hybrid binds it less than that study does, and by under 0.6 eV if at all, on a structure from that study. Whatever that state's energy, the charges +1 and −1 cross 3.04 eV above the valence-band top and 0.46 eV below the conduction-band bottom, so the donor level is at least that deep. (0/−1) isn't settled: at a charge of 0, the study in r²SCAN, with self-interaction taken out, traps its electron, and the hybrid binds it less than that study does, and by under 0.6 eV if at all, on a structure from that study. The charge of −1 may not be stable at all, since the state at a charge of 0 may lie lower.", "Counting from the valence-band top, the study from r²SCAN's energies, in the same gap, has (+1/0) at 2.52 eV; (0/−1) unsettled at 3.45 eV. That study's energy at a charge of 0 isn't plain r²SCAN's, whose self-interaction tends to spread a carrier. The trapped electron's energy is taken from its orbital, as calculated in the same structure without that carrier.", "At a charge of +1, it has 1 B at 1.35 Å, where S had 1 B at 1.77 Å, and lies 0.5 Å off the site. At a charge of −1, it has 4 Na at 2.16 to 2.26 Å, where S had 1 B at 1.77 Å (of which 1 B is now 3.23 Å away), and lies 1.5 Å off the site, and one Na atom has moved 1.5 Å towards the defect's site.", "With self-interaction taken out, the study in r²SCAN traps an electron 0.98 eV from the conduction-band bottom, at a charge of 0. Methods can differ by half an eV or more on such a carrier, even on one structure.", "These further numbers aren't settled. A state at a charge of 0 isn't counted, since a carrier is bound less than in r²SCAN with its self-interaction taken out. If it is counted, then by HSE06's own states, at +1, 0 and −1, (+1/0) lies 0.55 eV below the conduction-band bottom, and (0/−1) lies 0.36 eV below the conduction-band bottom.", "HSE06 often makes so wide a gap too narrow, by a few tenths of an eV or, in the widest, by over 2 eV, so levels may lie further from one edge or both than is given, and one just inside the true gap may be missed."], "on_the_method": {"known_error": "Twenty donors' levels were 0.13 eV from measured ones on average, but the eight deeper than 0.1 eV were 0.3 off and the worst 1.2."}}, "run_times": {"this_property": ["Our DFT code, r²SCAN single point (24 atoms, 3×3×3 k-mesh): 10 s on 4 vCPUs (Intel Xeon).", "Our DFT code, HSE06 single point with band energies (24 atoms, 3×3×3 k-mesh, bands at 2 k-points): 94 s on 16 vCPUs (Intel Xeon).", "Our DFT code, r²SCAN single point with band energies (24 atoms, 54 k-points, bands at 4 k-points): 15 s on 4 vCPUs (Intel Xeon).", "Our DFT code, r²SCAN DFPT Γ-point phonons, permittivity and Born charges with their ground state (24 atoms, 32 k-points, further k-points of its own for the field's response): 1.8 min on 16 vCPUs (Intel Xeon).", "pydefect, finite-size charge corrections, 16 runs: 2 to 6 s each on 4 vCPUs (AMD EPYC), summing to 53 s.", "Its runs, timed or not, include those on the perfect crystal, and the semilocal search for the defect's structures."]}}